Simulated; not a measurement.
{"formula": "CoZnSb", "space_group": "F-43m", "property": "Bader charges", "method": {"name": "r²SCAN, with Bader's analysis of the density", "program": "our DFT code", "known_error": "In our tests on over 100 crystals, our DFT code's and VASP's mean charges of an element differed by 0.01 e in the median, and by about 0.3 e at most, in perchlorates, where our DFT code's match a calculation with all the electrons."}, "notes": ["A Bader charge is not an oxidation state: in a salt it's usually smaller, and in an alloy it also counts how the atoms share the space.", "Our own script averages the atoms' charges, and gives any maximum of the density on a bond between two like atoms of a non-metal or metalloid to those atoms.", "Electrons between the atoms, as in an electride, count as an atom's unless the density has a maximum there.", "The values leave out spin–orbit coupling.", "The remaining notes are on the crystal's structure and ground state.", "r²SCAN puts the magnetic metals Cr, Fe and Co too low in energy beside many of their compounds, so one that has been made can seem unstable, most of all where that element is among its competing phases."], "structure": {"cell": {"a": 5.845}, "sites": [["Co", "4a", 0, 0, 0], ["Zn", "4c", 0.25, 0.25, 0.25], ["Sb", "4d", 0.75, 0.75, 0.75]], "relaxed_in": "r²SCAN", "starting_structure": "a calculated one from the Open Quantum Materials Database"}, "values": {"mean_charges_e": {"Co": -0.38, "Zn": 0.35, "Sb": 0.03}, "mean_basin_volumes_Å3": {"Co": 13.6, "Zn": 13.5, "Sb": 22.8}}, "ground_state": {"method": "r²SCAN", "program": "our DFT code", "energy_above_hull_meV_per_atom": 113, "magnetic_order": "none"}, "repeats": [{"of": "Bader's analysis", "report": ["The program critic2 divided VASP's r²SCAN density of our DFT code's structure among the atoms by Bader's method.", "Bader charges, in e, as each element's mean: Co −0.39, Zn +0.35 and Sb +0.04."]}], "run_times": {"this_property": ["Our DFT code, r²SCAN single point with Bader charges (3 atoms, 16×16×16 k-mesh): 12 s on 4 vCPUs (AMD EPYC)."]}}